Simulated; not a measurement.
{"formula": "Pd3CrS4", "space_group": "P-43m", "property": "plasma frequency and Fermi velocity", "method": {"name": "r²SCAN", "program": "The DFT code and BoltzTraP2 26.3.1", "known_error": "In our tests on 28 metals, its plasma frequencies missed the measured ones by 13% in the median and were mostly too high, most of all in the magnets Fe and FeSn, at 1.7 and 2.6 times the measured."}, "notes": ["BoltzTraP2 interpolated the bands from 60 irreducible k-points. The sums over the Fermi surface are at 300 K, without spin–orbit coupling. The plasma frequency is Drude's, unscreened. All electrons are taken to have one mean free path λ, which isn't calculated. Correlations that make electrons heavier are left out."], "values": {"plasma_frequency_eV": 2.96, "rms_fermi_velocity_1e5_m_per_s": 3.37, "resistivity_times_mean_free_path_1e-16_ohm_m2": 19.9}, "structure": {"cell": {"a": 5.598}, "sites": [["Pd", "3c", 0, 0.5, 0.5], ["Cr", "1b", 0.5, 0.5, 0.5], ["S", "4e", 0.2751, 0.2751, 0.2751]], "relaxed_in": "r²SCAN", "starting_structure": "a calculated one from the Alexandria database"}, "ground_state": {"method": "r²SCAN", "program": "dft", "energy_above_hull_meV_per_atom": 226, "magnetic_order": "none"}, "notes_on_the_results": {"notes": ["On their own k-mesh, these sums have 0.65 states per eV and atom at the Fermi level."]}, "run_times": {"this_property": ["r²SCAN single point with band energies, 2 runs (8 atoms, 256 k-points): 11 s (bands at 28 k-points) and 14 s (bands at 60 k-points) on 4 vCPUs (AMD EPYC).", "r²SCAN single point with band energies (8 atoms, 256 k-points, bands at 320 k-points): 18 s on 16 vCPUs (AMD EPYC).", "BoltzTraP2, band interpolation and Boltzmann transport, 2 runs (8 atoms, 3 bands): 3 s (28 irreducible k-points) and 3 s (60 irreducible k-points) on 4 vCPUs (AMD EPYC).", "Together these used 6.9 vCPU-minutes."]}}